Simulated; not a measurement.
{"fragment": "CH3C(CH)O", "formula": "C3H4O", "face": "CoSi₂(110)", "about": "Part of a network of reactions for the thermal atomic layer deposition of CoSi2 on itself. The slab was cut from the crystal at rev-vdW-DF2's lattice (a = 5.349 Å), and is 7.6 Å thick, with its lowest 60% of atoms held and Co and Si outermost. In rev-vdW-DF2 its surface energy is 16% above that of the lowest face that was tried, (111), at chemical potentials midway between those of the film's equilibria with its two neighbouring solids. In rev-vdW-DF2's tests of this slab with Cl, CO and an adatom, a finer k-mesh than the energies' moved an energy of adsorption by up to 0.03 eV (1.8%), a wider cell (where the site was the same) by 0.02 eV (1.3%), and more held layers by 0.03 eV (1.8%), where the percentages are of those energies' mean size.", "method": "Plane-wave PAW DFT. rev-vdW-DF2 made the structures and vibrations, from starts that learned potentials proposed, and r²SCAN+rVV10, optB88-vdW and RPBE are single points on those structures. optB88-vdW is close kin to rev-vdW-DF2, so their agreement shows little, and RPBE has no dispersion, so it binds large fragments too weakly. A star marks what is adsorbed. Each fragment is alone in its cell on a clean face, where a film that grows is crowded and rough. Energies are electronic, with no zero-point energy unless they say so. The slab is Co30Si60, with its lowest 54 atoms held, in a cell of 1.21 nm² by 25 Å, with a dipole correction. Its k-mesh is 2×2 shifted for structures and 3×3 shifted for energies, which are extrapolated from a Gaussian smearing of 0.2 eV. Each energy had a search for lower electronic states. rev-vdW-DF2's also tested for a magnet, and the other methods have spin only where it found one. Free molecules and solids were relaxed in rev-vdW-DF2 too, in cells and meshes of their own, and each method has one cutoff for them and the slab. Atoms count as bonded within 1.22 times the sum of their covalent radii plus 0.1 Å, and hollows of different stacking aren't told apart. Wavenumbers are with the slab held still, so by the reduced mass the stretch of a bond to one of its atoms is too low, by up to about half where that atom is much the lighter.", "search": "The learned potential PET-MAD relaxed 112 starts, which were made by docking it at random sites. It then tried 64 changes to the lowest. Another learned potential relaxed 144 more starts. DFT relaxed 5 of the proposed structures.", "known_errors": ["Against 9 binding energies of H, O and small molecules on Ru, Rh and Ir, derived from measurements, the mean absolute error was 0.33 eV (29% of the mean size) in rev-vdW-DF2, 0.49 (43%) in r²SCAN+rVV10, 0.33 (29%) in optB88-vdW and 0.29 (25%) in RPBE. In rev-vdW-DF2, all of them were too strong. RPBE's error is mostly that of NH₃ and two alkanes, which it binds too weakly or not at all. In rev-vdW-DF2, 7 differences between them of over 0.2 eV (0.61 on average) were 25% off, and 100% had the right sign. So rev-vdW-DF2 missed our pass mark (0.2 eV and 25%, with differences under 50% off and 85% right in sign). Trends between faces are barely tested. No measured case had a halogen, a precursor or a large ligand, or was on Mo or a compound.", "A random 75 early fragments were searched again, about three times as hard and from another seed. In rev-vdW-DF2 that found a state over 0.1 eV lower (3% of a mean formation energy) in 6 of them, by at most 0.8 eV. The larger ones among them had had about 50 to 65 starts on PET-MAD, where later ones have 112."], "first_starts_that_became_something_else_on_PET-MAD": {"CH3CCH* + O*": 3}, "formation_energy_eV": {"reaction": "3 CH4(g) + H2O(g) → CH3C(CH)O* + 5 H2(g)", "rev-vdW-DF2": 2.07, "r²SCAN+rVV10": 2.23, "optB88-vdW": 2.0, "RPBE": 3.32, "range": "1.32 eV, 55% of their mean size (0.23 eV without RPBE)", "signs": "agree"}, "in_rev-vdW-DF2": {"bonded": "C to 1 Co and 1 Si; C to 1 Co; O to 1 Si", "bonds_to_the_slab_Å": {"C1–Si(s)": [1.87], "C1–Co(s)": [2.06], "C3–Co(s)": [2.18], "O8–Si(s)": [1.73]}, "own_bonds_Å": {"C1–H2": 1.09, "C1–C3": 1.41, "C3–C4": 1.5, "C4–H5": 1.1, "C4–H6": 1.1, "C4–H7": 1.1, "C3–O8": 1.39}, "bader_charge_e": -1.49, "bader_charges_e": {"C1": -0.81, "H2": 0.05, "C3": 0.44, "C4": 0.04, "H5": 0.03, "H6": 0.03, "H7": 0.02, "O8": -1.29}, "work_function_eV": {"clean": 5.09, "with_it": 4.64}, "d_band_centre_of_the_bonded_atoms_when_clean_eV": -1.17, "largest_move_of_a_slab_atom_Å": 0.34, "poses_and_their_eV_above_it_on_the_structures_mesh": [["C to 1 Co and 1 Si; C to 1 Co; O to 1 Si", 0.0], ["C to 1 Co and 1 Si; O to 1 Si", 0.12], ["C to 1 Co and 1 Si; O to 1 Si", 0.14], ["C to 2 Si; O to 1 Co", 0.39]], "structure_Å": "C1 0.00 0.00 1.52; H2 -0.92 0.19 2.08; C3 1.18 0.61 2.01; C4 1.23 1.41 3.27; H5 1.95 2.24 3.18; H6 1.58 0.76 4.09; H7 0.24 1.81 3.53; O8 2.44 0.25 1.57; Co(s) 0.53 1.37 0.07; Si(s) 0.11 -1.12 0.03; Si(s) 2.47 -0.32 -0.07"}, "run_times": ["a search for a fragment's poses with the learned potential PET-MAD (98 atoms): 984 s on 16 vCPUs (Intel Xeon).", "relaxations with a learned potential, and not DFT (98 atoms): 23 s on one shared H100.", "rev-vdW-DF2 relaxation of a slab, 6 runs (90 to 98 atoms): 25 to 416 s each on 16 vCPUs (AMD EPYC, Intel Xeon).", "rev-vdW-DF2 single point on a slab, with a search for lower electronic states, 3 runs (90 to 98 atoms): 59 to 505 s each on 16 vCPUs (AMD EPYC, Intel Xeon).", "r²SCAN+rVV10 single point on a slab, with a search for lower electronic states, 2 runs (90 to 98 atoms): 132 to 270 s each on 16 vCPUs (AMD EPYC, Intel Xeon).", "optB88-vdW single point on a slab, with a search for lower electronic states, 2 runs (90 to 98 atoms): 47 to 154 s each on 16 vCPUs (AMD EPYC, Intel Xeon).", "RPBE single point on a slab, with a search for lower electronic states, 2 runs (90 to 98 atoms): 38 to 53 s each on 16 vCPUs (AMD EPYC).", "rev-vdW-DF2 force constants of an adsorbate by finite differences in the DFT code, 2 runs (98 atoms): 360 to 520 s each on 16 vCPUs (AMD EPYC, Intel Xeon)."]}